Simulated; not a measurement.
{"material": "amorphous Al₀.₅Si₀.₅O₁.₀₇N₀.₄₆ on GaN", "family": "amorphous insulators on GaN and silicon carbide", "design": {"channel": "GaN", "host": "Al", "guest": "Si", "share": 0.5, "nitrogen": 0.3}, "what": "one periodic stack of amorphous Al₀.₅Si₀.₅O₁.₀₇N₀.₄₆ and GaN(0001), with two interfaces", "formula": "Al26Ga120H18N146O61Si26", "method": "Quenched from the melt with the learned potential PET-MAD, and partly relaxed in r²SCAN with the channel's inner planes held. The barriers use this stack's line-up, HSE06 edges for the channel, and dielectric-dependent PBE0 edges for the vibrating glass. The channel is two mirrored halves, whose backs are capped with hydrogen and face each other across a gap.", "check_against_measurements": {"summary": "Barriers for holes were compared with 18 photoemission values from three groups, mostly of simple oxides on GaN. A change of insulator within one group's values was 0.63 eV off, against 1.03 eV for predicting no change, but among the metal oxides alone it was hardly better than predicting no change. Barriers for electrons failed the same check (1.6 eV off, no better than no change), and oxynitrides, the interface's own dipole and the other properties are unchecked.", "properties": {"barrier for holes": {"bar": "missed, with an error in a change of 0.63 eV, where 0.5 was allowed and predicting no change gives 1.03", "least_change_taken_as_resolved": "0.65 eV"}}, "failed": {"barrier for electrons": "an error in a change of 1.63 eV, against a bar of 0.50 and 1.60 for predicting no change"}}, "known_limit": "Against 12 measured cases on GaN and SiC, ten of this method's conduction edges were within about 0.8 eV, as often high as low. MgO's was about 3 eV too low, and that of an oxide of Al and Ti 1.5 eV too high. So a change in the barrier for electrons between insulators was no better than predicting none.", "caveats": ["By our own rule, a cell is partly crystallised if its cations' strongest Bragg peak is over half a perfect crystal's. Glassy ones have 0.15 to 0.4 of it, and some lie between.", "The hybrid's gaps of these glasses can miss those of real films by about 2 eV either way. Silica's is 9.9 eV against a measured 8.9 (Afanas'ev and Stesmans, 2000), and MgO's barriers on GaN are 2.3 eV for holes and 0.1 for electrons, against a measured 1.2 and 2.8 (Supardan and colleagues, 2019)."], "against_photoemission": "This very pair wasn't compared. In the check's Al₂O₃ on GaN, the insulator's conduction edge over the channel's valence edge is 0.13 eV above the median of 3 series of measurements (whose values span 0.8 eV), and the barrier for holes is within 0.1 eV of the median of 2 series of measurements (whose values span 0.8 eV). In the check's Al₀.₆₄Ti₀.₃₆O₁.₆₈ on GaN, the insulator's conduction edge over the channel's valence edge is 1.55 eV above one group's measured value, and the barrier for holes is 0.66 eV above one group's measured value. In the check's SiO₂ on GaN, the barrier for holes is within 0.1 eV of the median of 2 series of measurements (whose values span 1.2 eV). Nitrogen moves the valence edge, and this design may miss by another amount.", "quench_ps": 13.8, "partly_crystallised": false, "strongest_bragg_peak_of_the_cations": 0.209, "barriers_ev": {"electrons": 3.453, "holes": -0.192}, "r2scan_gap_at_one_k_point_ev": 0.619, "largest_force_left_ev_angstrom": 0.061, "structure_from_learned_potential": {"lattice_angstrom": [[9.567, 5.524, 0.0], [-9.567, 5.524, 0.0], [0.0, 0.0, 46.095]], "sites_fractional": [["Ga", 0.9997, 0.502, 0.6055], ["Ga", 0.1713, 0.831, 0.6072], ["Ga", 0.0056, 0.0019, 0.6071], ["Ga", 0.1727, 0.3327, 0.6099], ["Ga", 0.3284, 0.6598, 0.6086], ["Ga", 0.3441, 0.1648, 0.6106], ["Ga", 0.4915, 0.4844, 0.6143], ["Ga", 0.6686, 0.8326, 0.6086], ["Ga", 0.5089, 0.0036, 0.6074], ["Ga", 0.6692, 0.337, 0.608], ["Ga", 0.8316, 0.6653, 0.6053], ["Ga", 0.8386, 0.167, 0.6054], ["N", 0.1669, 0.6654, 0.5931], ["N", 0.337, 0.9942, 0.5943], ["N", 0.1747, 0.1643, 0.5949], ["N", 0.3373, 0.4988, 0.5957], ["N", 0.5003, 0.8295, 0.5961], ["N", 0.5023, 0.3334, 0.5939], ["N", 0.6592, 0.6608, 0.5971], ["N", 0.8345, 0.9961, 0.5935], ["N", 0.6719, 0.1699, 0.5945], ["N", 0.8351, 0.5014, 0.5927], ["N", 0.0037, 0.8326, 0.5951], ["N", 0.0045, 0.3357, 0.5949], ["Ga", 0.1672, 0.667, 0.5513], ["Ga", 0.3338, 0.0003, 0.5521], ["Ga", 0.1689, 0.167, 0.5527], ["Ga", 0.3348, 0.4993, 0.5532], ["Ga", 0.4996, 0.8323, 0.5526], ["Ga", 0.4997, 0.3339, 0.5526], ["Ga", 0.6633, 0.6644, 0.5531], ["Ga", 0.8332, 0.9987, 0.5515], ["Ga", 0.6668, 0.1677, 0.5518], ["Ga", 0.8329, 0.4993, 0.5511], ["Ga", 0.0012, 0.8337, 0.5519], ["Ga", 0.0018, 0.3341, 0.552], ["N", 0.0, 0.5, 0.5385], ["N", 0.1667, 0.8333, 0.5385], ["N", 0.0, 0.0, 0.5385], ["N", 0.1667, 0.3333, 0.5385], ["N", 0.3333, 0.6667, 0.5385], ["N", 0.3333, 0.1667, 0.5385], ["N", 0.5, 0.5, 0.5385], ["N", 0.6667, 0.8333, 0.5385], ["N", 0.5, 0.0, 0.5385], ["N", 0.6667, 0.3333, 0.5385], ["N", 0.8333, 0.6667, 0.5385], ["N", 0.8333, 0.1667, 0.5385], ["Ga", 0.0, 0.5, 0.496], ["Ga", 0.1667, 0.8333, 0.496], ["Ga", 0.0, 0.0, 0.496], ["Ga", 0.1667, 0.3333, 0.496], ["Ga", 0.3333, 0.6667, 0.496], ["Ga", 0.3333, 0.1667, 0.496], ["Ga", 0.5, 0.5, 0.496], ["Ga", 0.6667, 0.8333, 0.496], ["Ga", 0.5, 0.0, 0.496], ["Ga", 0.6667, 0.3333, 0.496], ["Ga", 0.8333, 0.6667, 0.496], ["Ga", 0.8333, 0.1667, 0.496], ["N", 0.1667, 0.6667, 0.4821], ["N", 0.3333, 1.0, 0.4821], ["N", 0.1667, 0.1667, 0.4821], ["N", 0.3333, 0.5, 0.4821], ["N", 0.5, 0.8333, 0.4821], ["N", 0.5, 0.3333, 0.4821], ["N", 0.6667, 0.6667, 0.4821], ["N", 0.8333, 1.0, 0.4821], ["N", 0.6667, 0.1667, 0.4821], ["N", 0.8333, 0.5, 0.4821], ["N", 0.0, 0.8333, 0.4821], ["N", 1.0, 0.3333, 0.4821], ["Ga", 0.1667, 0.6667, 0.4397], ["Ga", 0.3333, 1.0, 0.4397], ["Ga", 0.1667, 0.1667, 0.4397], ["Ga", 0.3333, 0.5, 0.4397], ["Ga", 0.5, 0.8333, 0.4397], ["Ga", 0.5, 0.3333, 0.4397], ["Ga", 0.6667, 0.6667, 0.4397], ["Ga", 0.8333, 1.0, 0.4397], ["Ga", 0.6667, 0.1667, 0.4397], ["Ga", 0.8333, 0.5, 0.4397], ["Ga", 0.0, 0.8333, 0.4397], ["Ga", 1.0, 0.3333, 0.4397], ["N", 0.0, 0.5, 0.4258], ["N", 0.1667, 0.8333, 0.4258], ["N", 0.0, 0.0, 0.4258], ["N", 0.1667, 0.3333, 0.4258], ["N", 0.3333, 0.6667, 0.4258], ["N", 0.3333, 0.1667, 0.4258], ["N", 0.5, 0.5, 0.4258], ["N", 0.6667, 0.8333, 0.4258], ["N", 0.5, 0.0, 0.4258], ["N", 0.6667, 0.3333, 0.4258], ["N", 0.8333, 0.6667, 0.4258], ["N", 0.8333, 0.1667, 0.4258], ["Ga", 0.0, 0.5, 0.3833], ["Ga", 0.1667, 0.8333, 0.3833], ["Ga", 0.0, 0.0, 0.3833], ["Ga", 0.1667, 0.3333, 0.3833], ["Ga", 0.3333, 0.6667, 0.3833], ["Ga", 0.3333, 0.1667, 0.3833], ["Ga", 0.5, 0.5, 0.3833], ["Ga", 0.6667, 0.8333, 0.3833], ["Ga", 0.5, 0.0, 0.3833], ["Ga", 0.6667, 0.3333, 0.3833], ["Ga", 0.8333, 0.6667, 0.3833], ["Ga", 0.8333, 0.1667, 0.3833], ["N", 0.1667, 0.6667, 0.3694], ["N", 0.3333, 1.0, 0.3694], ["N", 0.1667, 0.1667, 0.3694], ["N", 0.3333, 0.5, 0.3694], ["N", 0.5, 0.8333, 0.3694], ["N", 0.5, 0.3333, 0.3694], ["N", 0.6667, 0.6667, 0.3694], ["N", 0.8333, 1.0, 0.3694], ["N", 0.6667, 0.1667, 0.3694], ["N", 0.8333, 0.5, 0.3694], ["N", 0.0, 0.8333, 0.3694], ["N", 1.0, 0.3333, 0.3694], ["H", 0.3333, 1.0, 0.3473], ["H", 0.1667, 0.1667, 0.3473], ["H", 0.3333, 0.5, 0.3473], ["H", 0.5, 0.8333, 0.3473], ["H", 0.6667, 0.6667, 0.3473], ["H", 0.6667, 0.1667, 0.3473], ["H", 0.8333, 0.5, 0.3473], ["H", 0.0, 0.8333, 0.3473], ["H", 1.0, 0.3333, 0.3473], ["Ga", 0.997, 0.4989, 0.0017], ["Ga", 0.1676, 0.828, 0.9986], ["Ga", 0.9984, 0.9969, 0.0011], ["Ga", 0.1693, 0.335, 0.0029], ["Ga", 0.3435, 0.6779, 0.996], ["Ga", 0.3325, 0.1681, 0.999], ["Ga", 0.4978, 0.5015, 0.9985], ["Ga", 0.6699, 0.8441, 0.9974], ["Ga", 0.5019, 0.0041, 0.0005], ["Ga", 0.6663, 0.3352, 0.0025], ["Ga", 0.83, 0.6622, 0.0016], ["Ga", 0.8391, 0.1694, 0.0051], ["N", 0.1687, 0.6638, 0.0124], ["N", 0.3311, 0.9988, 0.0125], ["N", 0.165, 0.1641, 0.0142], ["N", 0.3355, 0.5079, 0.0133], ["N", 0.5035, 0.8388, 0.0141], ["N", 0.5007, 0.3364, 0.0145], ["N", 0.6659, 0.6709, 0.0114], ["N", 0.8357, 0.9987, 0.0157], ["N", 0.6687, 0.1693, 0.0143], ["N", 0.8328, 0.4994, 0.0152], ["N", 0.0007, 0.8298, 0.0132], ["N", 0.0063, 0.341, 0.0161], ["Ga", 0.1684, 0.6666, 0.0556], ["Ga", 0.3328, 0.9999, 0.0558], ["Ga", 0.1666, 0.1659, 0.0566], ["Ga", 0.3345, 0.5027, 0.0558], ["Ga", 0.5004, 0.8334, 0.056], ["Ga", 0.4995, 0.3341, 0.0565], ["Ga", 0.6657, 0.6675, 0.0554], ["Ga", 0.8331, 0.9982, 0.0572], ["Ga", 0.666, 0.1665, 0.0571], ["Ga", 0.8335, 0.4999, 0.0575], ["Ga", 0.0008, 0.8331, 0.0562], ["Ga", 0.0017, 0.3352, 0.0579], ["N", 0.0, 0.5, 0.0702], ["N", 0.1667, 0.8333, 0.0702], ["N", 0.0, 0.0, 0.0702], ["N", 0.1667, 0.3333, 0.0702], ["N", 0.3333, 0.6667, 0.0702], ["N", 0.3333, 0.1667, 0.0702], ["N", 0.5, 0.5, 0.0702], ["N", 0.6667, 0.8333, 0.0702], ["N", 0.5, 0.0, 0.0702], ["N", 0.6667, 0.3333, 0.0702], ["N", 0.8333, 0.6667, 0.0702], ["N", 0.8333, 0.1667, 0.0702], ["Ga", 0.0, 0.5, 0.1127], ["Ga", 0.1667, 0.8333, 0.1127], ["Ga", 0.0, 0.0, 0.1127], ["Ga", 0.1667, 0.3333, 0.1127], ["Ga", 0.3333, 0.6667, 0.1127], ["Ga", 0.3333, 0.1667, 0.1127], ["Ga", 0.5, 0.5, 0.1127], ["Ga", 0.6667, 0.8333, 0.1127], ["Ga", 0.5, 0.0, 0.1127], ["Ga", 0.6667, 0.3333, 0.1127], ["Ga", 0.8333, 0.6667, 0.1127], ["Ga", 0.8333, 0.1667, 0.1127], ["N", 0.1667, 0.6667, 0.1266], ["N", 0.3333, 1.0, 0.1266], ["N", 0.1667, 0.1667, 0.1266], ["N", 0.3333, 0.5, 0.1266], ["N", 0.5, 0.8333, 0.1266], ["N", 0.5, 0.3333, 0.1266], ["N", 0.6667, 0.6667, 0.1266], ["N", 0.8333, 1.0, 0.1266], ["N", 0.6667, 0.1667, 0.1266], ["N", 0.8333, 0.5, 0.1266], ["N", 0.0, 0.8333, 0.1266], ["N", 1.0, 0.3333, 0.1266], ["Ga", 0.1667, 0.6667, 0.169], ["Ga", 0.3333, 1.0, 0.169], ["Ga", 0.1667, 0.1667, 0.169], ["Ga", 0.3333, 0.5, 0.169], ["Ga", 0.5, 0.8333, 0.169], ["Ga", 0.5, 0.3333, 0.169], ["Ga", 0.6667, 0.6667, 0.169], ["Ga", 0.8333, 1.0, 0.169], ["Ga", 0.6667, 0.1667, 0.169], ["Ga", 0.8333, 0.5, 0.169], ["Ga", 0.0, 0.8333, 0.169], ["Ga", 1.0, 0.3333, 0.169], ["N", 0.0, 0.5, 0.1829], ["N", 0.1667, 0.8333, 0.1829], ["N", 0.0, 0.0, 0.1829], ["N", 0.1667, 0.3333, 0.1829], ["N", 0.3333, 0.6667, 0.1829], ["N", 0.3333, 0.1667, 0.1829], ["N", 0.5, 0.5, 0.1829], ["N", 0.6667, 0.8333, 0.1829], ["N", 0.5, 0.0, 0.1829], ["N", 0.6667, 0.3333, 0.1829], ["N", 0.8333, 0.6667, 0.1829], ["N", 0.8333, 0.1667, 0.1829], ["Ga", 0.0, 0.5, 0.2254], ["Ga", 0.1667, 0.8333, 0.2254], ["Ga", 0.0, 0.0, 0.2254], ["Ga", 0.1667, 0.3333, 0.2254], ["Ga", 0.3333, 0.6667, 0.2254], ["Ga", 0.3333, 0.1667, 0.2254], ["Ga", 0.5, 0.5, 0.2254], ["Ga", 0.6667, 0.8333, 0.2254], ["Ga", 0.5, 0.0, 0.2254], ["Ga", 0.6667, 0.3333, 0.2254], ["Ga", 0.8333, 0.6667, 0.2254], ["Ga", 0.8333, 0.1667, 0.2254], ["N", 0.1667, 0.6667, 0.2393], ["N", 0.3333, 1.0, 0.2393], ["N", 0.1667, 0.1667, 0.2393], ["N", 0.3333, 0.5, 0.2393], ["N", 0.5, 0.8333, 0.2393], ["N", 0.5, 0.3333, 0.2393], ["N", 0.6667, 0.6667, 0.2393], ["N", 0.8333, 1.0, 0.2393], ["N", 0.6667, 0.1667, 0.2393], ["N", 0.8333, 0.5, 0.2393], ["N", 0.0, 0.8333, 0.2393], ["N", 1.0, 0.3333, 0.2393], ["H", 0.3333, 1.0, 0.2614], ["H", 0.1667, 0.1667, 0.2614], ["H", 0.3333, 0.5, 0.2614], ["H", 0.5, 0.8333, 0.2614], ["H", 0.6667, 0.6667, 0.2614], ["H", 0.6667, 0.1667, 0.2614], ["H", 0.8333, 0.5, 0.2614], ["H", 0.0, 0.8333, 0.2614], ["H", 1.0, 0.3333, 0.2614], ["O", 0.1478, 0.4953, 0.9243], ["Al", 0.4011, 0.7564, 0.7744], ["O", 0.8582, 0.8227, 0.7501], ["Al", 0.5446, 0.4208, 0.7295], ["N", 0.417, 0.1482, 0.6465], ["Al", 0.9831, 0.8079, 0.9461], ["O", 0.26, 0.2245, 0.6942], ["Si", 0.8764, 0.1938, 0.7159], ["O", 0.6834, 0.662, 0.9002], ["O", 0.2285, 0.7975, 0.9056], ["O", 0.2345, 0.7346, 0.7742], ["Al", 0.3552, 0.0172, 0.8452], ["Si", 0.6016, 0.2034, 0.8803], ["N", 0.5472, 0.2936, 0.7001], ["Al", 0.0093, 0.157, 0.6629], ["Si", 0.8174, 0.4787, 0.9447], ["Al", 0.0832, 0.0091, 0.8631], ["O", 0.337, 0.0089, 0.8089], ["N", 0.1739, 0.0424, 0.8992], ["Si", 0.82, 0.4426, 0.8702], ["O", 0.9372, 0.1819, 0.9198], ["O", 0.1741, 0.8986, 0.8584], ["Si", 0.6376, 0.9947, 0.7418], ["O", 0.7047, 0.8685, 0.6536], ["Al", 0.3366, 0.1251, 0.7844], ["Si", 0.1087, 0.4277, 0.7879], ["O", 0.6527, 0.6011, 0.7194], ["Si", 0.9799, 0.5392, 0.7161], ["Al", 0.8196, 0.1438, 0.791], ["N", 0.049, 0.3171, 0.8728], ["O", 0.662, 0.3809, 0.7504], ["O", 0.7581, 0.4695, 0.8032], ["Al", 0.3062, 0.4966, 0.7322], ["N", 0.3553, 0.14, 0.7453], ["N", 0.9865, 0.6493, 0.7425], ["Si", 0.0924, 0.1581, 0.8072], ["O", 0.1247, 0.7824, 0.9589], ["N", 0.8373, 0.5301, 0.6976], ["O", 0.2429, 0.2144, 0.7928], ["N", 0.3668, 0.5497, 0.8757], ["Al", 0.0245, 0.3382, 0.9457], ["N", 0.9304, 0.4419, 0.8415], ["Si", 0.2578, 0.1986, 0.7297], ["N", 0.9739, 0.7889, 0.9073], ["O", 0.6462, 0.8717, 0.7247], ["O", 0.7303, 0.7361, 0.8179], ["O", 0.9902, 0.5607, 0.6463], ["Si", 0.5977, 0.9488, 0.876], ["Al", 0.2146, 0.4273, 0.8952], ["Al", 0.8537, 0.8355, 0.6642], ["O", 0.9881, 0.4705, 0.7849], ["O", 0.3729, 0.9591, 0.6985], ["Si", 0.1455, 0.8754, 0.8952], ["O", 0.4625, 0.6834, 0.8054], ["Al", 0.4501, 0.107, 0.7189], ["O", 0.992, 0.1773, 0.6993], ["Si", 0.5803, 0.6294, 0.8034], ["O", 0.5146, 0.0357, 0.9584], ["Al", 0.3668, 0.5709, 0.8367], ["O", 0.5108, 0.2777, 0.7984], ["O", 0.6007, 0.6014, 0.771], ["N", 0.1591, 0.3055, 0.6491], ["Si", 0.0073, 0.9548, 0.7597], ["O", 0.2659, 0.6243, 0.6465], ["O", 0.958, 0.9503, 0.96], ["O", 0.9135, 0.8865, 0.8508], ["O", 0.7591, 0.0118, 0.8152], ["Si", 0.0434, 0.3772, 0.8392], ["O", 0.9107, 0.8198, 0.6963], ["O", 0.7221, 0.2262, 0.7875], ["O", 0.6738, 0.3446, 0.9602], ["O", 0.1768, 0.3247, 0.9614], ["Al", 0.5064, 0.34, 0.8342], ["O", 0.8153, 0.1072, 0.7488], ["N", 0.8153, 0.5022, 0.9089], ["O", 0.3765, 0.199, 0.8552], ["Al", 0.7185, 0.3317, 0.7168], ["O", 0.3672, 0.3744, 0.7386], ["Si", 0.3269, 0.3338, 0.9485], ["N", 0.3532, 0.2002, 0.959], ["Si", 0.8287, 0.5321, 0.6615], ["O", 0.9065, 0.1889, 0.9685], ["Al", 0.5463, 0.6697, 0.8846], ["O", 0.0951, 0.0977, 0.7398], ["Al", 0.3397, 0.1992, 0.8948], ["Al", 0.6166, 0.7147, 0.7407], ["Al", 0.8584, 0.0355, 0.9477], ["Al", 0.5066, 0.1913, 0.945], ["O", 0.9838, 0.9944, 0.6476], ["Al", 0.8556, 0.694, 0.7232], ["Si", 0.9248, 0.5264, 0.8103], ["O", 0.5417, 0.9248, 0.7697], ["O", 0.2117, 0.8239, 0.6494], ["Si", 0.1558, 0.6574, 0.6615], ["N", 0.5915, 0.8102, 0.8595], ["N", 0.4519, 0.4156, 0.6542], ["O", 0.8298, 0.6744, 0.6467], ["O", 0.5469, 0.9866, 0.6493], ["N", 0.8387, 0.6059, 0.8598], ["N", 0.5217, 0.042, 0.8636], ["N", 0.0079, 0.2607, 0.8045], ["Al", 0.3755, 0.9815, 0.6627], ["O", 0.841, 0.1383, 0.6457], ["O", 0.2978, 0.3296, 0.9128], ["Si", 0.0902, 0.7426, 0.7722], ["O", 0.2983, 0.4806, 0.695], ["Si", 0.886, 0.2065, 0.8872], ["O", 0.7798, 0.0438, 0.8766], ["O", 0.6422, 0.3416, 0.8572], ["N", 0.7792, 0.2738, 0.8865], ["N", 0.9995, 0.7007, 0.8055], ["O", 0.7358, 0.0875, 0.6939], ["Si", 0.2942, 0.3649, 0.6729], ["Si", 0.5257, 0.891, 0.9455], ["N", 0.8971, 0.3546, 0.7192], ["N", 0.6917, 0.3852, 0.6477], ["Si", 0.6655, 0.3307, 0.7841], ["O", 0.1204, 0.9036, 0.7662], ["O", 0.1684, 0.4319, 0.7566], ["O", 0.9463, 0.4528, 0.9595], ["O", 0.8437, 0.6313, 0.9603], ["O", 0.4944, 0.4954, 0.8265], ["Si", 0.5231, 0.3093, 0.6634], ["O", 0.5455, 0.906, 0.9103], ["O", 0.4273, 0.6596, 0.746], ["O", 0.6077, 0.1231, 0.7321], ["O", 0.123, 0.6159, 0.6952], ["Si", 0.6982, 0.0145, 0.6625], ["Al", 0.8896, 0.7347, 0.8308], ["Si", 0.824, 0.6522, 0.8941], ["N", 0.5031, 0.212, 0.9071], ["Al", 0.2129, 0.6927, 0.9351], ["O", 0.456, 0.4817, 0.9594], ["O", 0.982, 0.0129, 0.7905], ["N", 0.6778, 0.9079, 0.9586], ["Al", 0.7584, 0.8942, 0.8389], ["N", 0.1945, 0.4926, 0.8209], ["N", 0.3719, 0.7464, 0.9567], ["O", 0.1084, 0.1427, 0.8411]]}, "structure_after_r2scan": {"lattice_angstrom": [[9.567, 5.524, 0.0], [-9.567, 5.524, 0.0], [0.0, 0.0, 46.095]], "sites_fractional": [["Ga", 0.9995, 0.5026, 0.6061], ["Ga", 0.1715, 0.8314, 0.6077], ["Ga", 0.0059, 0.003, 0.6077], ["Ga", 0.1723, 0.3335, 0.6105], ["Ga", 0.328, 0.6601, 0.6091], ["Ga", 0.3442, 0.1653, 0.6109], ["Ga", 0.4901, 0.4838, 0.6146], ["Ga", 0.6686, 0.833, 0.6093], ["Ga", 0.5086, 0.0042, 0.6078], ["Ga", 0.6687, 0.3378, 0.6084], ["Ga", 0.8316, 0.6659, 0.6059], ["Ga", 0.8383, 0.1672, 0.6058], ["N", 0.1666, 0.6658, 0.5932], ["N", 0.337, 0.9944, 0.5944], ["N", 0.1744, 0.1651, 0.5951], ["N", 0.3368, 0.4994, 0.5958], ["N", 0.5004, 0.83, 0.5963], ["N", 0.5019, 0.3336, 0.5939], ["N", 0.6598, 0.6618, 0.5971], ["N", 0.8344, 0.9964, 0.5937], ["N", 0.6717, 0.1701, 0.5946], ["N", 0.8354, 0.5026, 0.5928], ["N", 0.004, 0.8336, 0.5953], ["N", 0.0038, 0.3363, 0.595], ["Ga", 0.1671, 0.667, 0.5516], ["Ga", 0.3338, 0.0003, 0.5524], ["Ga", 0.169, 0.167, 0.553], ["Ga", 0.3347, 0.4994, 0.5535], ["Ga", 0.4997, 0.8323, 0.553], ["Ga", 0.4996, 0.3339, 0.5528], ["Ga", 0.6632, 0.6646, 0.5534], ["Ga", 0.8332, 0.9987, 0.5518], ["Ga", 0.6668, 0.1678, 0.5521], ["Ga", 0.833, 0.4996, 0.5513], ["Ga", 0.0012, 0.8339, 0.5523], ["Ga", 0.0017, 0.3342, 0.5523], ["N", 0.0, 0.5, 0.5385], ["N", 0.1667, 0.8333, 0.5385], ["N", 0.0, 0.0, 0.5385], ["N", 0.1667, 0.3333, 0.5385], ["N", 0.3333, 0.6667, 0.5385], ["N", 0.3333, 0.1667, 0.5385], ["N", 0.5, 0.5, 0.5385], ["N", 0.6667, 0.8333, 0.5385], ["N", 0.5, 0.0, 0.5385], ["N", 0.6667, 0.3333, 0.5385], ["N", 0.8333, 0.6667, 0.5385], ["N", 0.8333, 0.1667, 0.5385], ["Ga", 0.0, 0.5, 0.496], ["Ga", 0.1667, 0.8333, 0.496], ["Ga", 0.0, 0.0, 0.496], ["Ga", 0.1667, 0.3333, 0.496], ["Ga", 0.3333, 0.6667, 0.496], ["Ga", 0.3333, 0.1667, 0.496], ["Ga", 0.5, 0.5, 0.496], ["Ga", 0.6667, 0.8333, 0.496], ["Ga", 0.5, 0.0, 0.496], ["Ga", 0.6667, 0.3333, 0.496], ["Ga", 0.8333, 0.6667, 0.496], ["Ga", 0.8333, 0.1667, 0.496], ["N", 0.1667, 0.6667, 0.4821], ["N", 0.3333, 1.0, 0.4821], ["N", 0.1667, 0.1667, 0.4821], ["N", 0.3333, 0.5, 0.4821], ["N", 0.5, 0.8333, 0.4821], ["N", 0.5, 0.3333, 0.4821], ["N", 0.6667, 0.6667, 0.4821], ["N", 0.8333, 1.0, 0.4821], ["N", 0.6667, 0.1667, 0.4821], ["N", 0.8333, 0.5, 0.4821], ["N", 0.0, 0.8333, 0.4821], ["N", 1.0, 0.3333, 0.4821], ["Ga", 0.1667, 0.6667, 0.4397], ["Ga", 0.3333, 1.0, 0.4397], ["Ga", 0.1667, 0.1667, 0.4397], ["Ga", 0.3333, 0.5, 0.4397], ["Ga", 0.5, 0.8333, 0.4397], ["Ga", 0.5, 0.3333, 0.4397], ["Ga", 0.6667, 0.6667, 0.4397], ["Ga", 0.8333, 1.0, 0.4397], ["Ga", 0.6667, 0.1667, 0.4397], ["Ga", 0.8333, 0.5, 0.4397], ["Ga", 0.0, 0.8333, 0.4397], ["Ga", 1.0, 0.3333, 0.4397], ["N", 0.0, 0.5, 0.4258], ["N", 0.1667, 0.8333, 0.4258], ["N", 0.0, 0.0, 0.4258], ["N", 0.1667, 0.3333, 0.4258], ["N", 0.3333, 0.6667, 0.4258], ["N", 0.3333, 0.1667, 0.4258], ["N", 0.5, 0.5, 0.4258], ["N", 0.6667, 0.8333, 0.4258], ["N", 0.5, 0.0, 0.4258], ["N", 0.6667, 0.3333, 0.4258], ["N", 0.8333, 0.6667, 0.4258], ["N", 0.8333, 0.1667, 0.4258], ["Ga", 0.0, 0.5, 0.3833], ["Ga", 0.1667, 0.8333, 0.3833], ["Ga", 0.0, 0.0, 0.3833], ["Ga", 0.1667, 0.3333, 0.3833], ["Ga", 0.3333, 0.6667, 0.3833], ["Ga", 0.3333, 0.1667, 0.3833], ["Ga", 0.5, 0.5, 0.3833], ["Ga", 0.6667, 0.8333, 0.3833], ["Ga", 0.5, 0.0, 0.3833], ["Ga", 0.6667, 0.3333, 0.3833], ["Ga", 0.8333, 0.6667, 0.3833], ["Ga", 0.8333, 0.1667, 0.3833], ["N", 0.1667, 0.6667, 0.3694], ["N", 0.3333, 1.0, 0.3694], ["N", 0.1667, 0.1667, 0.3694], ["N", 0.3333, 0.5, 0.3694], ["N", 0.5, 0.8333, 0.3694], ["N", 0.5, 0.3333, 0.3694], ["N", 0.6667, 0.6667, 0.3694], ["N", 0.8333, 1.0, 0.3694], ["N", 0.6667, 0.1667, 0.3694], ["N", 0.8333, 0.5, 0.3694], ["N", 0.0, 0.8333, 0.3694], ["N", 1.0, 0.3333, 0.3694], ["H", 0.3333, 1.0, 0.3473], ["H", 0.1667, 0.1667, 0.3473], ["H", 0.3333, 0.5, 0.3473], ["H", 0.5, 0.8333, 0.3473], ["H", 0.6667, 0.6667, 0.3473], ["H", 0.6667, 0.1667, 0.3473], ["H", 0.8333, 0.5, 0.3473], ["H", 0.0, 0.8333, 0.3473], ["H", 1.0, 0.3333, 0.3473], ["Ga", 0.9932, 0.4982, 0.0012], ["Ga", 0.164, 0.8277, 0.9982], ["Ga", 0.9948, 0.9965, 0.0007], ["Ga", 0.1659, 0.3348, 0.0026], ["Ga", 0.3401, 0.678, 0.9957], ["Ga", 0.3292, 0.1682, 0.999], ["Ga", 0.494, 0.5003, 0.9982], ["Ga", 0.6659, 0.8437, 0.9972], ["Ga", 0.4989, 0.0036, 0.0001], ["Ga", 0.6632, 0.3349, 0.002], ["Ga", 0.8271, 0.662, 0.0012], ["Ga", 0.8358, 0.1687, 0.0048], ["N", 0.1651, 0.6633, 0.0124], ["N", 0.3285, 0.9987, 0.0126], ["N", 0.1615, 0.1639, 0.0142], ["N", 0.3323, 0.5073, 0.0134], ["N", 0.5003, 0.8388, 0.0141], ["N", 0.4985, 0.3365, 0.0145], ["N", 0.6627, 0.6701, 0.0114], ["N", 0.8325, 0.9983, 0.0156], ["N", 0.6659, 0.1692, 0.0142], ["N", 0.8299, 0.4991, 0.0152], ["N", 0.9976, 0.8298, 0.0133], ["N", 0.003, 0.3406, 0.016], ["Ga", 0.1679, 0.6664, 0.0553], ["Ga", 0.3324, 0.9997, 0.0555], ["Ga", 0.1661, 0.1658, 0.0564], ["Ga", 0.334, 0.5026, 0.0556], ["Ga", 0.5, 0.8335, 0.0558], ["Ga", 0.4994, 0.3343, 0.0563], ["Ga", 0.6651, 0.6674, 0.0551], ["Ga", 0.8328, 0.9981, 0.057], ["Ga", 0.6656, 0.1664, 0.0568], ["Ga", 0.8332, 0.4999, 0.0572], ["Ga", 0.0004, 0.8331, 0.056], ["Ga", 0.0015, 0.3353, 0.0576], ["N", 0.0, 0.5, 0.0702], ["N", 0.1667, 0.8333, 0.0702], ["N", 0.0, 0.0, 0.0702], ["N", 0.1667, 0.3333, 0.0702], ["N", 0.3333, 0.6667, 0.0702], ["N", 0.3333, 0.1667, 0.0702], ["N", 0.5, 0.5, 0.0702], ["N", 0.6667, 0.8333, 0.0702], ["N", 0.5, 0.0, 0.0702], ["N", 0.6667, 0.3333, 0.0702], ["N", 0.8333, 0.6667, 0.0702], ["N", 0.8333, 0.1667, 0.0702], ["Ga", 0.0, 0.5, 0.1127], ["Ga", 0.1667, 0.8333, 0.1127], ["Ga", 0.0, 0.0, 0.1127], ["Ga", 0.1667, 0.3333, 0.1127], ["Ga", 0.3333, 0.6667, 0.1127], ["Ga", 0.3333, 0.1667, 0.1127], ["Ga", 0.5, 0.5, 0.1127], ["Ga", 0.6667, 0.8333, 0.1127], ["Ga", 0.5, 0.0, 0.1127], ["Ga", 0.6667, 0.3333, 0.1127], ["Ga", 0.8333, 0.6667, 0.1127], ["Ga", 0.8333, 0.1667, 0.1127], ["N", 0.1667, 0.6667, 0.1266], ["N", 0.3333, 1.0, 0.1266], ["N", 0.1667, 0.1667, 0.1266], ["N", 0.3333, 0.5, 0.1266], ["N", 0.5, 0.8333, 0.1266], ["N", 0.5, 0.3333, 0.1266], ["N", 0.6667, 0.6667, 0.1266], ["N", 0.8333, 1.0, 0.1266], ["N", 0.6667, 0.1667, 0.1266], ["N", 0.8333, 0.5, 0.1266], ["N", 0.0, 0.8333, 0.1266], ["N", 1.0, 0.3333, 0.1266], ["Ga", 0.1667, 0.6667, 0.169], ["Ga", 0.3333, 1.0, 0.169], ["Ga", 0.1667, 0.1667, 0.169], ["Ga", 0.3333, 0.5, 0.169], ["Ga", 0.5, 0.8333, 0.169], ["Ga", 0.5, 0.3333, 0.169], ["Ga", 0.6667, 0.6667, 0.169], ["Ga", 0.8333, 1.0, 0.169], ["Ga", 0.6667, 0.1667, 0.169], ["Ga", 0.8333, 0.5, 0.169], ["Ga", 0.0, 0.8333, 0.169], ["Ga", 1.0, 0.3333, 0.169], ["N", 0.0, 0.5, 0.1829], ["N", 0.1667, 0.8333, 0.1829], ["N", 0.0, 0.0, 0.1829], ["N", 0.1667, 0.3333, 0.1829], ["N", 0.3333, 0.6667, 0.1829], ["N", 0.3333, 0.1667, 0.1829], ["N", 0.5, 0.5, 0.1829], ["N", 0.6667, 0.8333, 0.1829], ["N", 0.5, 0.0, 0.1829], ["N", 0.6667, 0.3333, 0.1829], ["N", 0.8333, 0.6667, 0.1829], ["N", 0.8333, 0.1667, 0.1829], ["Ga", 0.0, 0.5, 0.2254], ["Ga", 0.1667, 0.8333, 0.2254], ["Ga", 0.0, 0.0, 0.2254], ["Ga", 0.1667, 0.3333, 0.2254], ["Ga", 0.3333, 0.6667, 0.2254], ["Ga", 0.3333, 0.1667, 0.2254], ["Ga", 0.5, 0.5, 0.2254], ["Ga", 0.6667, 0.8333, 0.2254], ["Ga", 0.5, 0.0, 0.2254], ["Ga", 0.6667, 0.3333, 0.2254], ["Ga", 0.8333, 0.6667, 0.2254], ["Ga", 0.8333, 0.1667, 0.2254], ["N", 0.1667, 0.6667, 0.2393], ["N", 0.3333, 1.0, 0.2393], ["N", 0.1667, 0.1667, 0.2393], ["N", 0.3333, 0.5, 0.2393], ["N", 0.5, 0.8333, 0.2393], ["N", 0.5, 0.3333, 0.2393], ["N", 0.6667, 0.6667, 0.2393], ["N", 0.8333, 1.0, 0.2393], ["N", 0.6667, 0.1667, 0.2393], ["N", 0.8333, 0.5, 0.2393], ["N", 0.0, 0.8333, 0.2393], ["N", 1.0, 0.3333, 0.2393], ["H", 0.3333, 1.0, 0.2614], ["H", 0.1667, 0.1667, 0.2614], ["H", 0.3333, 0.5, 0.2614], ["H", 0.5, 0.8333, 0.2614], ["H", 0.6667, 0.6667, 0.2614], ["H", 0.6667, 0.1667, 0.2614], ["H", 0.8333, 0.5, 0.2614], ["H", 0.0, 0.8333, 0.2614], ["H", 1.0, 0.3333, 0.2614], ["O", 0.1406, 0.4937, 0.9244], ["Al", 0.3956, 0.7581, 0.774], ["O", 0.8476, 0.8235, 0.7499], ["Al", 0.5424, 0.4251, 0.7305], ["N", 0.4164, 0.149, 0.6468], ["Al", 0.9758, 0.8058, 0.9457], ["O", 0.2558, 0.2257, 0.6944], ["Si", 0.8737, 0.1964, 0.7166], ["O", 0.6753, 0.6609, 0.9011], ["O", 0.2193, 0.7956, 0.9056], ["O", 0.229, 0.7371, 0.7742], ["Al", 0.3454, 0.0161, 0.8449], ["Si", 0.5924, 0.2009, 0.8799], ["N", 0.5451, 0.2963, 0.7006], ["Al", 0.0092, 0.1591, 0.6638], ["Si", 0.8107, 0.4774, 0.9444], ["Al", 0.0742, 0.0077, 0.8628], ["O", 0.3276, 0.0085, 0.8086], ["N", 0.1646, 0.0404, 0.8991], ["Si", 0.8108, 0.4411, 0.8697], ["O", 0.9269, 0.1783, 0.9195], ["O", 0.1646, 0.8964, 0.8582], ["Si", 0.6341, 0.9972, 0.742], ["O", 0.7054, 0.8698, 0.6537], ["Al", 0.331, 0.128, 0.7847], ["Si", 0.1051, 0.4313, 0.7885], ["O", 0.651, 0.6038, 0.7195], ["Si", 0.9757, 0.5401, 0.7167], ["Al", 0.814, 0.1462, 0.7917], ["N", 0.0408, 0.3148, 0.8729], ["O", 0.6575, 0.3818, 0.7509], ["O", 0.7531, 0.4706, 0.8037], ["Al", 0.3061, 0.4998, 0.733], ["N", 0.3494, 0.139, 0.7455], ["N", 0.9812, 0.6505, 0.7427], ["Si", 0.0858, 0.1594, 0.8071], ["O", 0.1174, 0.7815, 0.9591], ["N", 0.835, 0.5316, 0.6977], ["O", 0.2364, 0.2161, 0.7926], ["N", 0.359, 0.5514, 0.8761], ["Al", 0.0164, 0.3354, 0.945], ["N", 0.9246, 0.443, 0.8418], ["Si", 0.253, 0.199, 0.7301], ["N", 0.9654, 0.7866, 0.9072], ["O", 0.6442, 0.8752, 0.7249], ["O", 0.7224, 0.7368, 0.8174], ["O", 0.9892, 0.5621, 0.6464], ["Si", 0.5878, 0.9462, 0.8753], ["Al", 0.2075, 0.4259, 0.8948], ["Al", 0.8542, 0.8372, 0.665], ["O", 0.9844, 0.4737, 0.7852], ["O", 0.3749, 0.9614, 0.6988], ["Si", 0.1364, 0.8738, 0.8948], ["O", 0.456, 0.684, 0.8048], ["Al", 0.4471, 0.1094, 0.7194], ["O", 0.9887, 0.1791, 0.6998], ["Si", 0.5719, 0.6277, 0.8033], ["O", 0.5094, 0.0357, 0.9585], ["Al", 0.3619, 0.5811, 0.8373], ["O", 0.5043, 0.2789, 0.7987], ["O", 0.5939, 0.5982, 0.771], ["N", 0.1572, 0.3086, 0.6496], ["Si", 0.999, 0.9555, 0.7596], ["O", 0.2635, 0.6246, 0.6467], ["O", 0.9503, 0.9474, 0.9603], ["O", 0.9039, 0.8854, 0.851], ["O", 0.7517, 0.0121, 0.8152], ["Si", 0.0377, 0.3788, 0.8395], ["O", 0.9137, 0.8234, 0.6967], ["O", 0.7151, 0.2265, 0.7878], ["O", 0.6674, 0.3436, 0.9602], ["O", 0.1709, 0.3245, 0.9615], ["Al", 0.498, 0.3405, 0.8344], ["O", 0.8113, 0.1093, 0.7492], ["N", 0.8085, 0.5001, 0.9088], ["O", 0.3685, 0.1975, 0.8551], ["Al", 0.7146, 0.3308, 0.7177], ["O", 0.3633, 0.3748, 0.739], ["Si", 0.3201, 0.3325, 0.9482], ["N", 0.3477, 0.2, 0.9592], ["Si", 0.8274, 0.5333, 0.6618], ["O", 0.9013, 0.187, 0.9684], ["Al", 0.5392, 0.667, 0.8844], ["O", 0.0894, 0.099, 0.7399], ["Al", 0.3304, 0.1962, 0.8944], ["Al", 0.621, 0.7207, 0.7414], ["Al", 0.8516, 0.0338, 0.9472], ["Al", 0.4996, 0.1903, 0.9444], ["O", 0.9836, 0.9963, 0.6481], ["Al", 0.8524, 0.6949, 0.7233], ["Si", 0.9203, 0.5284, 0.8107], ["O", 0.5352, 0.9275, 0.7694], ["O", 0.2114, 0.825, 0.6496], ["Si", 0.1542, 0.658, 0.6622], ["N", 0.5801, 0.8062, 0.859], ["N", 0.449, 0.4152, 0.6543], ["O", 0.83, 0.6769, 0.647], ["O", 0.5467, 0.9871, 0.6493], ["N", 0.8276, 0.6038, 0.8598], ["N", 0.5116, 0.0395, 0.8632], ["N", 0.0027, 0.263, 0.8047], ["Al", 0.3758, 0.9828, 0.6632], ["O", 0.84, 0.139, 0.6458], ["O", 0.29, 0.3271, 0.9128], ["Si", 0.0834, 0.7437, 0.7726], ["O", 0.2988, 0.4839, 0.6955], ["Si", 0.8766, 0.2039, 0.8866], ["O", 0.7696, 0.0408, 0.8762], ["O", 0.6332, 0.3401, 0.8571], ["N", 0.7699, 0.2714, 0.8861], ["N", 0.9927, 0.7023, 0.8057], ["O", 0.7343, 0.0896, 0.694], ["Si", 0.2927, 0.3674, 0.6735], ["Si", 0.5191, 0.8901, 0.945], ["N", 0.8941, 0.3564, 0.7199], ["N", 0.6903, 0.3876, 0.6477], ["Si", 0.6599, 0.3322, 0.7847], ["O", 0.1099, 0.9025, 0.7659], ["O", 0.1681, 0.4381, 0.7573], ["O", 0.9386, 0.45, 0.9596], ["O", 0.8368, 0.6294, 0.9604], ["O", 0.4891, 0.497, 0.827], ["Si", 0.5217, 0.3105, 0.6639], ["O", 0.538, 0.9063, 0.9101], ["O", 0.4277, 0.6643, 0.7458], ["O", 0.6069, 0.1272, 0.7317], ["O", 0.1196, 0.6169, 0.6955], ["Si", 0.6978, 0.0156, 0.6629], ["Al", 0.8792, 0.7334, 0.8307], ["Si", 0.8152, 0.6499, 0.8941], ["N", 0.4946, 0.2112, 0.9068], ["Al", 0.2069, 0.6901, 0.9344], ["O", 0.4491, 0.4804, 0.9594], ["O", 0.9746, 0.015, 0.7903], ["N", 0.6714, 0.9078, 0.9587], ["Al", 0.7501, 0.8937, 0.8387], ["N", 0.1894, 0.4953, 0.8215], ["N", 0.3651, 0.7466, 0.9567], ["O", 0.1021, 0.1419, 0.8409]]}, "definitions": "The barrier for holes is the channel's valence edge less the insulator's, and that for electrons is the insulator's conduction edge less the channel's. By our own rule, the glass's valence edge passes over one filled level for every 20 anions, which in oxides usually puts it 0.2 to 0.7 eV under the highest, and with nitrogen can put it further. Its conduction edge passes over up to as many empty levels that are spread over fewer than ten atoms.", "run_times": ["r²SCAN and HSE06 on the channel's crystal (4 atoms): 11 s on 16 vCPUs (Intel Xeon).", "melt, quench and vibrations of the glass with PET-MAD, 6 runs (126 atoms): 1,967 to 2,327 s each on 4 vCPUs (Intel Xeon).", "r²SCAN relaxation of the glass in the DFT code, 6 runs (126 atoms): 115 to 253 s each on 16 vCPUs (AMD EPYC, Intel Xeon).", "levels of the glass in the DFT code, once with HSE06 and twice with dielectric-dependent PBE0, 6 runs (126 atoms): 173 to 290 s each on 16 vCPUs (AMD EPYC, Intel Xeon).", "melt and quench of the insulator on the channel with PET-MAD, 10 runs (307 atoms): 826 to 2,222 s each on 16 vCPUs (AMD EPYC, Intel Xeon).", "r²SCAN relaxation of the stack in the DFT code, 10 runs (397 atoms): 378 to 1,148 s each on 16 vCPUs (Intel Xeon)."]}